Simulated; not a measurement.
{"formula": "K2B4O5(OH)4", "space_group": "Pbcn", "property": "electric field gradients and quadrupole couplings", "method": {"name": "r²SCAN", "program": "dft", "known_error": "In our tests on 74 crystals, 83 quadrupole couplings of various elements lay typically 10% from the measured ones, and within 25% four times in five, though small ones can be far off."}, "notes": ["The gradients are for atoms at rest. Vzz is the tensor's principal value of largest size. A coupling is the size of eQVzz/h, for the isotope's tabulated quadrupole moment Q (Stone, IAEA, INDC(NDS)-0833, 2021). A site's number counts its element's sites in the structure's order.", "Our tests had no ²H. Where water or a CH₃, NH₃ or NH₄ group turns, a measured coupling is an average, and can be far smaller.", "The remaining notes are on the crystal's structure and ground state.", "The gap in r²SCAN is typically 20 to 30% too narrow, by our tests."], "caution": "Some of these results are doubtful; see the notes after them.", "structure": {"cell": {"a": 10.156, "b": 6.635, "c": 12.129}, "sites": [["K", "8d", 0.1398, 0.1585, 0.0683], ["H", "8d", 0.0856, 0.3341, 0.4998], ["H", "8d", 0.146, 0.1433, 0.8071], ["B", "8d", 0.0467, 0.3719, 0.659], ["B", "8d", 0.1676, 0.4604, 0.3083], ["O", "4c", 0, 0.7547, 0.25], ["O", "8d", 0.0604, 0.5142, 0.8758], ["O", "8d", 0.0855, 0.2496, 0.5657], ["O", "8d", 0.1625, 0.4929, 0.6987], ["O", "8d", 0.2211, 0.1175, 0.8563]], "relaxed_in": "r²SCAN", "starting_structure": "a measured one from the Crystallography Open Database"}, "values": {"sites": {"K": {"Vzz_1e21_V_per_m2": 1.62, "asymmetry": 0.59, "isotope": "39K", "quadrupole_coupling_size_MHz": 2.36, "highest_NQR_line_MHz": 1.25}, "H1": {"Vzz_1e21_V_per_m2": 3.56, "asymmetry": 0.07, "isotope": "2H", "quadrupole_coupling_size_MHz": 0.246, "highest_NQR_line_MHz": 0.189}, "H2": {"Vzz_1e21_V_per_m2": 3.24, "asymmetry": 0.06, "isotope": "2H", "quadrupole_coupling_size_MHz": 0.224, "highest_NQR_line_MHz": 0.171}, "B1": {"Vzz_1e21_V_per_m2": -0.54, "asymmetry": 0.32, "Vzz_axis": "at 21° to its shortest bond (to O)", "isotope": "11B", "quadrupole_coupling_size_MHz": 0.525, "highest_NQR_line_MHz": 0.267}, "B2": {"Vzz_1e21_V_per_m2": 2.54, "asymmetry": 0.04, "Vzz_axis": "at 90° to its shortest bond (to O)", "isotope": "11B", "quadrupole_coupling_size_MHz": 2.5, "highest_NQR_line_MHz": 1.25}, "O1": {"Vzz_1e21_V_per_m2": 7.15, "asymmetry": 0.98, "isotope": "17O", "quadrupole_coupling_size_MHz": 4.43, "highest_NQR_line_MHz": 1.17}, "O2": {"Vzz_1e21_V_per_m2": 7.88, "asymmetry": 0.53, "isotope": "17O", "quadrupole_coupling_size_MHz": 4.88, "highest_NQR_line_MHz": 1.39}, "O3": {"Vzz_1e21_V_per_m2": 11.8, "asymmetry": 0.84, "isotope": "17O", "quadrupole_coupling_size_MHz": 7.3, "highest_NQR_line_MHz": 1.98}, "O4": {"Vzz_1e21_V_per_m2": 8.02, "asymmetry": 0.28, "isotope": "17O", "quadrupole_coupling_size_MHz": 4.96, "highest_NQR_line_MHz": 1.47}, "O5": {"Vzz_1e21_V_per_m2": 10.7, "asymmetry": 0.31, "isotope": "17O", "quadrupole_coupling_size_MHz": 6.6, "highest_NQR_line_MHz": 1.94}}}, "ground_state": {"method": "r²SCAN", "program": "dft", "energy_above_hull_meV_per_atom": 0, "magnetic_order": "none"}, "notes_on_the_results": {"notes": ["By Löwdin's projections, B1's p orbital along the axis of Vzz holds 0.58 electrons, and the two across it 0.58 each on average; B2's p orbital along the axis of Vzz holds 0.54 electrons, and the two across it 0.61 each on average. These counts move charge from anions to cations, so they compare only between sites with like neighbours, and to about 0.03 electron. In our tests an imbalance of under 0.2 electron followed the gradient poorly.", "Where the asymmetry is near 1, Vzz's sign and axis say little."]}, "run_times": {"this_property": ["r²SCAN single point with electric field gradients (76 atoms, 54 k-points): 21 s on 16 vCPUs (AMD EPYC).", "r²SCAN single point (76 atoms, 54 k-points): 39 s on 16 vCPUs (AMD EPYC).", "Together these used 16 vCPU-minutes."]}}